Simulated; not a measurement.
{"formula": "Pd6Ag5Bi", "space_group": "Cmmm", "property": "optical response and colour of a metal", "method": {"name": "r²SCAN", "program": "dft", "known_error": "In our tests on 21 metals, its reflectance near 633 nm missed the measured one by 4 percentage points in the median, but by 19 to 28 in copper, TiN and AuAl₂, and in an earlier test by 38 in VN."}, "notes": ["The spectrum is that of independent particles, without local fields or spin–orbit coupling. The free electrons' damping isn't calculated, but taken as 0.1 eV. The transitions between bands are smeared by 0.1 eV, and their lifetimes, which would smooth peaks and dips, are left out.", "A reflectance is a flat surface's at normal incidence, and the colour is that of its mirror reflection in daylight. They and ε are means over polarisations. The film is free-standing and has that mean ε, and the sunlight is AM1.5G. The sphere is far smaller than the wavelength, and a value for a range is a mean over photon energy.", "r²SCAN puts the filled d bands of Ag too high, so any transitions from them begin too low, in a true metal by some tenths of an eV.", "The lowest plasmon is taken as the first energy at which ε₁ rises through zero with an ε₂ under 2, or under 5 if that zero is sharp."], "structure": {"cell": {"a": 4.268, "b": 12.724, "c": 7.35}, "sites": [["Pd", "4k", 0, 0, 0.2527], ["Pd", "8n", 0, 0.3349, 0.2471], ["Ag", "2b", 0.5, 0, 0], ["Ag", "4i", 0, 0.1671, 0], ["Ag", "4j", 0, 0.1757, 0.5], ["Bi", "2c", 0.5, 0, 0.5]], "relaxed_in": "r²SCAN", "starting_structure": "a calculated one from the Alexandria database"}, "values": {"unscreened_plasma_energy_of_free_electrons_eV": 4.69, "least_unscreened_plasma_energy_over_polarisations_eV": 4.26, "polarisation_of_plasmon_and_onset": "along c", "lowest_plasmon_eV": null, "interband_onset_eV": null, "reflectance_percent": {"450 nm": 55, "550 nm": 61, "633 nm": 61, "650 nm": 62}, "permittivity_at_633_nm": {"ε1": -7.3, "ε2": 18}, "interband_ε2": {"0.5 eV": 76, "0.75 eV": 52, "1 eV": 36, "1.25 eV": 26, "1.5 eV": 22, "2 eV": 18, "3 eV": 9.0, "5 eV": 5.0}, "plasmonic_quality_−ε1/ε2_at_633_nm": 0.4, "colour_CIELAB": {"L*": 82, "a*": -1, "b*": 5, "C*": 5}, "sunlight_absorbed_by_an_opaque_piece_percent": 35, "daylight_through_a_10_nm_film_percent": 27, "width_of_hyperbolic_range_eV": 0.0, "absorption_of_a_small_sphere_in_water_um2_per_um3": {"400 to 700 nm": 21, "700 to 1350 nm": 4.9}, "mean_interband_ε2_from_800_to_2500_nm": 39}, "ground_state": {"method": "r²SCAN", "program": "dft", "energy_above_hull_meV_per_atom": 13, "magnetic_order": "none"}, "notes_on_the_results": {"notes": ["The free electrons' plasma energy is 4.69 eV (4.4 along a, 4.3 along b and 5.3 along c). The plasmon is given for light polarised along c, where the crystal conducts best. That polarisation's ε₁ first rises through zero at 6.98 eV, but with an ε₂ of 2.9 that is too damped to count as a plasmon. With such a loss a zero counts only if its width is under a fifth of its energy, and this one's width is 5.54 eV. That polarisation has no plasmon up to 24 eV.", "For light polarised along c, the ε₂ of the transitions between bands is already over 1 at 0.3 eV, the lowest energy that is looked at, so no onset is given.", "At 633 nm, depending on the polarisation, it reflects 59% along a, 62% along b and 63% along c, a contrast of 4 points.", "The absorption of a small sphere of it in water has no strong, clear peak between 0.5 and 5 eV, but rises to 86 μm² per μm³ by 5 eV. The sphere's plasmon needs ε₁ near −3.5 and a small ε₂.", "From 6.87 eV to 7.19 eV, ε₁ is negative for one polarisation and positive for another. But to count as hyperbolic it has to be larger in size than ε₂ in both, and no such range is 0.05 eV wide. Within that stretch it comes nearest at 7.00 eV, where ε is 0.17 + 3.0i along a, −0.07 + 3.1i along b and 0.02 + 2.9i along c.", "The remaining notes are on the crystal's structure and ground state.", "Another structure of this formula, one from Alexandria in space group Immm, lies 6 meV per atom below the crystal."]}, "run_times": {"this_property": ["r²SCAN single point with independent-particle optics (12 atoms, 300 k-points, 201 bands, k·p interpolation between the k-points): 7.2 min on 4 vCPUs (Intel Xeon)."]}}